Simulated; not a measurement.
{"formula": "SrAg2SiSe2S2", "space_group": "C2", "property": "Bader charges", "method": {"name": "r²SCAN, with Bader's analysis of the density", "program": "our DFT code", "known_error": "In our tests on over 100 crystals, our DFT code's and VASP's mean charges of an element differed by 0.01 e in the median, and by about 0.3 e at most, in perchlorates, where our DFT code's match a calculation with all the electrons."}, "notes": ["A Bader charge is not an oxidation state: in a salt it's usually smaller, and in an alloy it also counts how the atoms share the space.", "Our own script averages the atoms' charges, and gives any maximum of the density on a bond between two like atoms of a non-metal or metalloid to those atoms.", "The remaining notes are on the crystal's structure and ground state.", "r²SCAN puts Cu's and Ag's filled d levels too high, so such a compound's gap is typically 0.6 to 1.1 eV too narrow, and can close."], "values": {"mean_charges_e": {"Ag": 0.35, "Sr": 1.59, "Si": 2.48, "Se": -1.1, "S": -1.28}, "mean_basin_volumes_Å3": {"Ag": 21.2, "Sr": 20.1, "Si": 6.8, "Se": 31.1, "S": 28.5}}, "structure": {"cell": {"a": 9.735, "b": 7.783, "c": 6.903, "beta": 133.85}, "sites": [["Ag", "2a", 0, 0, 0], ["Ag", "2a", 0, 0.3884, 0], ["Sr", "2b", 0, 0.6792, 0.5], ["Si", "2b", 0, 0.166, 0.5], ["Se", "4c", 0.1918, 0.3345, 0.8758], ["S", "4c", 0.1792, 0.0143, 0.4949]], "relaxed_in": "r²SCAN", "starting_structure": "a calculated one from the Open Quantum Materials Database"}, "ground_state": {"method": "r²SCAN", "program": "our DFT code", "energy_above_hull_meV_per_atom": 22, "magnetic_order": "none"}, "run_times": {"this_property": ["Our DFT code, r²SCAN single point with Bader charges (8 atoms, 192 k-points): 16 s on 4 vCPUs (AMD EPYC)."]}}